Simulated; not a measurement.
{"formula": "Ti3RhPdIn3", "space_group": "P-6", "property": "optical response and colour of a metal", "method": {"name": "r²SCAN", "program": "dft", "known_error": "In our tests on 21 metals, its reflectance near 633 nm missed the measured one by 4 percentage points in the median, but by 19 to 28 in copper, TiN and AuAl₂, and in an earlier test by 38 in VN."}, "notes": ["The spectrum is that of independent particles, without local fields or spin–orbit coupling. The free electrons' damping isn't calculated, but taken as 0.1 eV. The transitions between bands are smeared by 0.1 eV, and their lifetimes, which would smooth peaks and dips, are left out.", "A reflectance is a flat surface's at normal incidence, and the colour is that of its mirror reflection in daylight. They and ε are means over polarisations. The film is free-standing and has that mean ε, and the sunlight is AM1.5G. The sphere is far smaller than the wavelength, and a value for a range is a mean over photon energy.", "The lowest plasmon is taken as the first energy at which ε₁ rises through zero with an ε₂ under 2, or under 5 if that zero is sharp. The strongest peak of energy loss can lie far higher. Over 8 eV ε₁ often grazes zero, so the plasmon can be many eV wide, and another zero could have counted. Its energy hasn't been tested against measurement."], "values": {"unscreened_plasma_energy_of_free_electrons_eV": 2.96, "least_unscreened_plasma_energy_over_polarisations_eV": 2.14, "polarisation_of_plasmon_and_onset": "along c", "lowest_plasmon_eV": 13.11, "interband_onset_eV": null, "reflectance_percent": {"450 nm": 48, "550 nm": 54, "633 nm": 55, "650 nm": 56}, "permittivity_at_633_nm": {"ε1": -0.38, "ε2": 21}, "interband_ε2": {"0.5 eV": 63, "0.75 eV": 46, "1 eV": 47, "1.25 eV": 38, "1.5 eV": 30, "2 eV": 20, "3 eV": 15, "5 eV": 9.5}, "plasmonic_quality_−ε1/ε2_at_633_nm": 0.02, "colour_CIELAB": {"L*": 78, "a*": -2, "b*": 5, "C*": 6}, "sunlight_absorbed_by_an_opaque_piece_percent": 42, "daylight_through_a_10_nm_film_percent": 22, "width_of_hyperbolic_range_eV": 0.0, "absorption_of_a_small_sphere_in_water_um2_per_um3": {"400 to 700 nm": 14, "700 to 1350 nm": 4.3}, "mean_interband_ε2_from_800_to_2500_nm": 44}, "structure": {"cell": {"a": 7.287, "c": 3.115}, "sites": [["Ti", "3j", 0.0727, 0.3172, 0], ["Rh", "1b", 0, 0, 0.5], ["Pd", "1d", "1/3", "2/3", 0.5], ["In", "3k", 0.4321, 0.3405, 0.5]], "relaxed_in": "r²SCAN", "starting_structure": "a calculated one from the Open Quantum Materials Database"}, "ground_state": {"method": "r²SCAN", "program": "dft", "energy_above_hull_meV_per_atom": 11, "magnetic_order": "none"}, "notes_on_the_results": {"notes": ["The free electrons' plasma energy is 2.96 eV (2.1 across c and 4.1 along c). The plasmon is given for light polarised along c, where the crystal conducts best. That polarisation's ε₁ first rises through zero at 0.75 eV, but with an ε₂ of 43 that is too damped to count as a plasmon. The lowest zero that is sharp, or has little loss, is the plasmon at 13.11 eV.", "Up to 8 eV, the mean ε₂ of the transitions between bands has a local peak of 18 at 3.8 eV. For light polarised along c, the ε₂ of the transitions between bands is already over 1 at 0.3 eV, the lowest energy that is looked at, so no onset is given. A clear window, in which it stays under 1 just above the plasmon, is looked for only where the plasmon lies under 5 eV.", "At 633 nm, by axis, ε is −0.77 + 22i across c and 0.42 + 18i along c. Depending on the polarisation, it reflects 56% across c and 52% along c, a contrast of 5 points by the unrounded values.", "The absorption of a small sphere of it in water has no strong, clear peak between 0.5 and 5 eV, but rises to 48 μm² per μm³ by 5 eV. The sphere's plasmon needs ε₁ near −3.5 and a small ε₂.", "From 2.15 eV to 2.67 eV, ε₁ is negative for one polarisation and positive for another, and that is the widest of several such stretches. But to count as hyperbolic it has to be larger in size than ε₂ in both, and no such range is 0.05 eV wide. Within that stretch it comes nearest at 2.44 eV, where ε is −3.4 + 18i across c and 3.4 + 16i along c."]}, "run_times": {"this_property": ["r²SCAN single point with independent-particle optics (8 atoms, 504 k-points, 125 bands, k·p interpolation between the k-points): 1.9 min on 4 vCPUs (AMD EPYC)."]}}